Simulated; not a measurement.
{"formula": "Ca2ZnSn3", "space_group": "P6_3/mmc", "property": "electric field gradients and quadrupole couplings", "method": {"name": "r²SCAN", "program": "dft", "known_error": "In our tests on 74 crystals, 83 quadrupole couplings of various elements lay typically 10% from the measured ones, and within 25% four times in five, though small ones can be far off."}, "notes": ["The gradients are for atoms at rest. Vzz is the tensor's principal value of largest size. A coupling is the size of eQVzz/h, for the isotope's tabulated quadrupole moment Q (Stone, IAEA, INDC(NDS)-0833, 2021). A site's number counts its element's sites in the structure's order.", "Spin–orbit coupling is left out, which can move the gradients at and beside Sn. In our tests it moved some heavy elements' by next to nothing, and Bi's in Bi₂Se₃ by over half."], "caution": "Some of these results are doubtful; see the notes after them.", "values": {"sites": {"Ca": {"Vzz_1e21_V_per_m2": 0.73, "asymmetry": 0.0, "isotope": "43Ca", "quadrupole_coupling_size_MHz": 0.719, "highest_NQR_line_MHz": 0.154}, "Zn": {"Vzz_1e21_V_per_m2": 8.91, "asymmetry": 0.0, "Vzz_axis": "along c", "isotope": "67Zn", "quadrupole_coupling_size_MHz": 26.3, "highest_NQR_line_MHz": 7.88}, "Sn1": {"Vzz_1e21_V_per_m2": -4.36, "asymmetry": 0.0}, "Sn2": {"Vzz_1e21_V_per_m2": -3.14, "asymmetry": 0.0}}}, "structure": {"cell": {"a": 4.53, "c": 18.634}, "sites": [["Ca", "4e", 0, 0, 0.1376], ["Zn", "2c", "1/3", "2/3", 0.25], ["Sn", "2d", "1/3", "2/3", 0.75], ["Sn", "4f", "1/3", "2/3", 0.0339]], "relaxed_in": "r²SCAN", "starting_structure": "a calculated one, made by putting other elements into a structure from the Materials Project or the Crystallography Open Database and relaxing it with the learned potential PET-OMat"}, "ground_state": {"method": "r²SCAN", "program": "dft", "energy_above_hull_meV_per_atom": 32, "magnetic_order": "none"}, "notes_on_the_results": {"notes": ["At Ca, Sn1 and Sn2, a coarser mesh of k-points may change the gradient by up to a quarter, or by 0.04 × 10²¹ V/m² where it is small."]}, "run_times": {"this_property": ["r²SCAN single point with electric field gradients (12 atoms, 784 k-points): 12 s on 16 vCPUs (AMD EPYC).", "r²SCAN single point with electric field gradients (12 atoms, 363 k-points): 18 s on 4 vCPUs (AMD EPYC).", "Together these used 4.4 vCPU-minutes."]}}